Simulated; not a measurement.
{"formula": "LaAlO3", "space_group": "C2/c", "property": "refractive index and optical absorption", "method": {"name": "r²SCAN by independent particles, moved to HSE06's gap, without excitons, local fields, phonons or spin–orbit coupling", "program": "dft", "known_error": "In our tests on 54 crystals with direct gaps over 1.2 eV, it missed the refractive index measured below the gap by 3% on average, while Abbe numbers were about a quarter too high, and absorption near the edge was often only half the measured."}, "notes": ["r²SCAN misplaces the f levels of La, so the transitions from or to them are unreliable.", "The onsets share the error of HSE06's gap. In our tests on 19 crystals other than halides to which it gave over 6 eV, HSE06 missed the measured gap, mostly an edge of absorption, by 0.65 eV on average, and was usually too narrow.", "The remaining notes are on the crystal's structure and ground state.", "The gap in r²SCAN is typically 20 to 30% too narrow, by our tests."], "values": {"refractive_index_at_long_wavelengths": 1.81, "electronic_permittivity": 3.29, "refractive_index_at_589_nm": 1.84, "refractive_index_at_589_nm_by_polarisation": {"at 11° from a": 1.79, "along b": 1.85, "at 26° from c": 1.88}, "birefringence_at_long_wavelengths": 0.082, "birefringence_at_589_nm": 0.086, "abbe_number": 48, "onset_of_direct_absorption_at_1_per_μm_eV": 6.37, "onset_above_band_gap_eV": 0.19, "onset_of_direct_absorption_at_10_per_μm_eV": 6.63, "direct_absorption_at_589_nm_per_μm": 0, "efficiency_of_an_ideal_solar_cell_0.5_μm_thick_by_direct_absorption_percent": 0.0}, "measured": ["Measured on LaAlO3 (perovskite, R-3c): electronic permittivity 4.51 (single crystal, FTIR reflectivity with factorized TO-LO fit).", "Measured on LaAlO3 (phase not stated): electronic permittivity 4.", "Measured on LaAlO3 (phase not stated): refractive index 4.98 (at 299792 nm, at 1 THz).", "Measured on LaAlO3 (R-3c): refractive index 2 (single crystal, at 611 nm).", "Measured on LaAlO3 (R-3c): refractive index 2 (at 1240 nm, spectroscopic ellipsometry)."], "structure": {"cell": {"a": 10.322, "b": 9.923, "c": 5.814, "beta": 104.21}, "sites": [["La", "4e", 0, 0.0984, 0.25], ["La", "4e", 0, 0.6756, 0.25], ["Al", "8f", 0.2078, 0.4101, 0.2604], ["O", "8f", 0.1184, 0.1124, 0.6588], ["O", "8f", 0.1232, 0.266, 0.1358], ["O", "8f", 0.1551, 0.4726, 0.5145]], "relaxed_in": "r²SCAN", "starting_structure": "a calculated one from the Alexandria database"}, "ground_state": {"method": "r²SCAN", "program": "dft", "energy_above_hull_meV_per_atom": 139, "magnetic_order": "none"}, "notes_on_the_results": {"notes": ["Every transition is moved up by 0.96 eV, which makes the least direct gap 6.25 eV, as in HSE06. The band gap in HSE06 is 6.18 eV, and without phonons nothing is absorbed between the two.", "The transition across r²SCAN's least direct gap, at Γ, is forbidden or nearly so: its Kane energy 2|p|²/m is under 0.01 eV. The first transition at that point whose mean Kane energy is 1 eV or more lies 0.37 eV higher.", "The polarisations' onsets lie close together: their spread, from where one reaches 1 per μm to where all do, is 0.02 eV.", "Up to 13 eV, the mean ε₂, smoothed by 0.1 eV, has a peak of 4.5 at 10.3 eV.", "The remaining notes are on the crystal's structure and ground state.", "The crystal lies 139 meV per atom above another structure of this formula, a measured one (COD 1521190) in space group R-3c."]}, "run_times": {"this_property": ["HSE06 single point with band energies (20 atoms, 24 k-points, bands at 8 k-points): 17 s on 16 vCPUs (AMD EPYC).", "r²SCAN single point with independent-particle optics (20 atoms, 60 k-points, 174 bands, k·p interpolation between the k-points): 94 s on 4 vCPUs (Intel Xeon).", "r²SCAN single point with independent-particle optics (20 atoms, 60 k-points, 1 k-point for the optics, 87 empty bands): 32 s on 4 vCPUs (Intel Xeon).", "Together these used 13 vCPU-minutes."]}}